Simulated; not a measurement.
{"formula": "SiOF2", "space_group": "Pnna", "property": "large polarons", "method": {"name": "r²SCAN+rVV10, by Fröhlich's model and Feynman's solution of it, from the band masses, the Born charges and the vibrations at Γ, with the response to a field in r²SCAN", "program": "dft", "known_error": "In our tests on six simple semiconductors and halides, the electrons' coupling lay within 20% of the value that follows from measurements in five (listed by Devreese, arXiv:cond-mat/0004497) and was half of it in CuCl (whose measured phonon we took from memory), and holes, edges of d or f bands and compounds of Pb, Bi or Po weren't tested."}, "notes": ["Masses are in electron masses, at the polar phonons' energy from each band edge, and α is the Fröhlich coupling. The model leaves out short-range forces, which can trap a carrier whatever its α.", "The remaining notes are on the crystal's structure and ground state.", "The gap of a halide in r²SCAN+rVV10 is typically 25 to 35% too narrow, by our tests."], "caution": "Some of these results are doubtful; see the notes after them.", "structure": {"cell": {"a": 4.6, "b": 4.613, "c": 12.118}, "sites": [["Si", "4c", 0.25, 0, 0.1745], ["O", "4d", 0.1063, 0.25, 0.25], ["F", "8e", 0.0107, 0.6431, 0.3994]], "relaxed_in": "r²SCAN+rVV10", "starting_structure": "a calculated one from the Alexandria database"}, "values": {"electron_frohlich_coupling": null, "electron_polaron_binding_meV": null, "electron_polaron_mass_m_e": null, "hole_frohlich_coupling": null, "hole_polaron_binding_meV": null, "hole_polaron_mass_m_e": null, "mean_longitudinal_polar_phonon_meV": null}, "ground_state": {"method": "r²SCAN+rVV10", "program": "dft", "energy_above_hull_meV_per_atom": 63, "magnetic_order": "none"}, "notes_on_the_results": {"notes": ["A vibration at Γ is too near zero to tell whether the crystal would distort. It lies at 19i cm⁻¹, and its kinetic energy is 60% F, 26% Si and 14% O.", "ε∞ is 1.77. What follows is for the undistorted crystal, and leaves out any vibration that stays imaginary with the long wave's own field. By the others, 1/ε∞ − 1/ε₀, as a mean over directions, is 0.187. The longitudinal polar modes that screen most lie between 30 and 145 meV. One mean stands for them only roughly. Of all this, only ε∞ counts as a value.", "Electrons, at Γ: the conductivity mass is 0.63, and α uses ⟨√m⟩² = 0.63. Summed over the polar modes, α is 2.25, and with a mean phonon of 70 meV the length √(ħ/2mω) is 9.3 Å. The polaron is bound by 162 meV, and its mass is 0.98. None of these numbers for the electrons counts as a value, since the crystal may distort.", "Holes, at Γ: their bands are flat in some direction, so they have no mass, and the model doesn't apply.", "The remaining notes are on the crystal's structure and ground state.", "The crystal lies 63 meV per atom above another structure of this formula, one from our own calculations in space group P2_12_12_1."]}, "run_times": {"this_property": ["r²SCAN+rVV10 finite-difference Γ-point phonons with their ground state (16 atoms, 32 k-points): 26 s on 16 vCPUs (AMD EPYC).", "r²SCAN DFPT permittivity and Born charges with their ground state (16 atoms, 32 k-points, further k-points of its own for the field's response): 17 s on 16 vCPUs (AMD EPYC).", "r²SCAN+rVV10 single point with band energies (16 atoms, 32 k-points, bands at 56 k-points): 7 s on 16 vCPUs (AMD EPYC).", "Together these used 13 vCPU-minutes."]}}